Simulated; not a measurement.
{"formula": "CaYSb", "space_group": "I4/mmm", "property": "a calculation that gave no result", "of": {"calculation": "magnetocrystalline anisotropy", "settings": {"functional": "r2SCAN", "self-consistent": false}}, "method": {"name": "magnetocrystalline anisotropy, for the crystal as relaxed in r²SCAN+rVV10", "program": "dft"}, "caution": "The crystal's structure or ground state is in some doubt; see the notes after the results.", "structure": {"cell": {"a": 4.513, "c": 16.877}, "sites": [["Ca", "4c", 0, 0.5, 0], ["Y", "4e", 0, 0, 0.1804], ["Sb", "4e", 0, 0, 0.3624]], "relaxed_in": "r²SCAN+rVV10", "starting_structure": "a calculated one from the Alexandria database"}, "ground_state": {"method": "r²SCAN+rVV10", "program": "dft", "energy_above_hull_meV_per_atom": 78, "magnetic_order": "ferromagnetic", "kind_of_order_is_decided_in_this_method": false}, "notes_on_the_results": {"notes": ["The anisotropy is not settled, since the spins' response to spin–orbit coupling could not be solved.", "The remaining notes are on the crystal's structure and ground state.", "DFT often gives a metal weak moments that the real one lacks, so this one's may not be real."]}, "run_times": {"this_calculation": ["r²SCAN single point with force-theorem magnetic anisotropy, stopped by an error (6 atoms, 243 k-points, spin-polarised): 26 s on 16 vCPUs (Intel Xeon)."]}}